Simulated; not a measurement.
{"material": "amorphous Al₂Si₂O₇ on monolayer MoS₂", "family": "amorphous insulators on monolayer channels", "design": {"channel": "MoS2", "host": "Al", "guest": "Si", "share": 0.5, "nitrogen": 0}, "what": "one periodic stack of amorphous Al₂Si₂O₇ and monolayer MoS₂, with two interfaces", "formula": "Al24Mo12H8O88S24Si24", "method": "A stack is periodic, with one perfect trigonal prismatic sheet of 12 formula units between the two faces of a film of the insulator. The film was melted and quenched alone by the learned potential PET-MAD, with every mass set to 25 u, and four hydrogens on each face, which extra anions balance (two H₂O in an oxide). Restraints kept it within 21 Å, the anions apart, and each hydrogen on an anion near its face. That potential, with D3's dispersion, laid the sheet on the film and set the stack's height. Then r²SCAN+rVV10 relaxed its atoms for up to about eight steps at Γ, and r²SCAN at one other k-point lined up the sheet and the film's middle by the potentials at their atoms. The insulator's edges are medians over 6 cells of the glass alone, which PET-MAD quenched and r²SCAN relaxed. They are from PBE0 with 1/ε∞ of exact exchange, in one snapshot of PET-MAD's zero-point and 300 K vibrations. The sheet is cut from the 2H crystal, as r²SCAN+rVV10 relaxes that. Its edges are the free sheet's in HSE06, each moved as spin–orbit coupling moves r²SCAN's. The code is our DFT code, but for the crystal, the spin–orbit shifts and the glass's ε∞, which are VASP's.", "check_against_measurements": {"summary": "This method failed its check, against 20 barriers for holes by photoemission on MoS₂ and WS₂ of one or more layers. A change of insulator was 1.31 eV off (root mean square), where 0.5 was allowed and predicting no change gives 1.28. The values were 1.0 eV off, and the worst, one each of TiO₂ and ZnO, 2.5 eV. Three changes of channel on silica were 0.95 eV off, against 0.57. Six conduction edges by internal photoemission were from 0.4 eV too low to 1.4 eV too high. These figures are from before hydrogen was tethered to the anions in the melt. The channel's gap, which the barrier for electrons subtracts, is unchecked, as are the density, the permittivity and the bonds.", "properties": {}}, "caveats": ["The barriers rest on the dipoles of the film's faces, which the potential and the assumed amount of hydrogen set, and the standard errors leave that out. The potential feels no long-range field, and nothing keeps a film unpolarised. So a stack's barriers are for the film's middle, between faces whose own can differ by 2 eV. An insulator that is grown on a sheet may meet it quite differently, and its screening of the sheet's gap isn't included.", "A stack has a gap if r²SCAN gives it over 0.3 eV at its one k-point. The others are averaged in, and the mean is unsound if they are the majority.", "By our own rule, a cell is partly crystallised if its cations' strongest Bragg peak is over half a perfect crystal's. Glassy ones have 0.15 to 0.4 of it, and some lie between.", "The hybrid's gaps of these glasses can miss those of real films by about 2 eV either way. Silica's is 9.9 eV against a measured 8.9 (Afanas'ev and Stesmans, 2000).", "The quick quench leaves defects in some films, such as molecules of water, or silicon with under four anions."], "against_photoemission": "This very pair wasn't compared. In the check's Al₂O₃ on monolayer MoS₂, the insulator's conduction edge over the channel's valence edge is 0.31 eV above one group's measured value, and the barrier for holes is 0.61 eV below one group's measured value. In the check's Al₂O₃ on multilayer MoS₂, the barrier for holes is within 0.1 eV of the median of 2 series of measurements (whose values span 0.0 eV). In the check's SiO₂ on monolayer MoS₂, the insulator's conduction edge over the channel's valence edge is 1.41 eV above one group's measured value. In the check's SiO₂ on multilayer MoS₂, the insulator's conduction edge over the channel's valence edge is 0.97 eV above one group's measured value. In the check's Al₀.₅₇Hf₀.₄₃O₁.₇₂ on multilayer MoS₂, the barrier for holes is 0.18 eV below one group's measured value. In the check's Al₀.₇₁Hf₀.₂₉O₁.₆₅ on multilayer MoS₂, the barrier for holes is 0.25 eV below one group's measured value. This design may miss by another amount.", "this_stack": {"electron_barrier_ev": 3.322, "hole_barrier_ev": 3.144, "r2scan_gap_at_one_k_point_ev": 2.053}, "mean_of_all_stacks": {"electron_barrier_ev": 2.692, "hole_barrier_ev": 3.774, "percent_with_a_gap": 100.0}, "partly_crystallised": false, "strongest_bragg_peak_of_the_cations": 0.201, "closest_pair_across_without_hydrogen": {"atoms": "S–O", "angstrom": 2.95}, "hydrogens_on_no_anion": 0, "oxygens_with_two_or_more_hydrogens": 0, "silicons_with_under_four_anions": 0, "quench_ps": 14.4, "structure_from_learned_potential": {"lattice_angstrom": [[11.0, 0.0, 0.0], [-5.5, 9.526, 0.0], [0.0, 0.0, 26.896]], "sites_fractional": [["Mo", 0.1841, 0.6707, 0.0511], ["S", 0.8509, 0.3375, 0.9932], ["S", 0.85, 0.3363, 0.1087], ["Mo", 0.3506, 0.0043, 0.0512], ["S", 0.0167, 0.6723, 0.9941], ["S", 0.0183, 0.6698, 0.109], ["Mo", 0.1839, 0.1705, 0.0515], ["S", 0.8512, 0.8366, 0.9939], ["S", 0.8498, 0.839, 0.1087], ["Mo", 0.3509, 0.5038, 0.0524], ["S", 0.0181, 0.171, 0.9933], ["S", 0.0169, 0.1716, 0.1088], ["Mo", 0.5173, 0.8375, 0.0516], ["S", 0.1859, 0.5038, 0.9941], ["S", 0.1824, 0.5038, 0.1093], ["Mo", 0.5177, 0.3369, 0.0513], ["S", 0.1835, 0.0036, 0.9938], ["S", 0.1849, 0.0046, 0.1094], ["Mo", 0.6846, 0.6699, 0.0521], ["S", 0.3508, 0.3382, 0.994], ["S", 0.351, 0.3366, 0.1096], ["Mo", 0.8506, 0.0047, 0.0509], ["S", 0.5187, 0.6697, 0.9954], ["S", 0.5179, 0.6716, 0.1101], ["Mo", 0.6836, 0.1702, 0.0507], ["S", 0.3507, 0.8377, 0.9936], ["S", 0.3501, 0.8378, 0.1091], ["Mo", 0.8507, 0.5035, 0.0514], ["S", 0.5166, 0.1703, 0.993], ["S", 0.518, 0.1705, 0.1086], ["Mo", 0.0175, 0.8376, 0.0521], ["S", 0.6842, 0.5042, 0.9936], ["S", 0.6845, 0.5031, 0.1094], ["Mo", 0.017, 0.3371, 0.0511], ["S", 0.683, 0.0028, 0.9931], ["S", 0.6845, 0.0054, 0.1089], ["O", 0.7988, 0.6119, 0.8196], ["O", 0.2346, 0.9773, 0.6925], ["O", 0.9139, 0.1043, 0.5187], ["O", 0.939, 0.2376, 0.6275], ["O", 0.2608, 0.3339, 0.3899], ["O", 0.5885, 0.8515, 0.7421], ["O", 0.3071, 0.3013, 0.8479], ["O", 0.5216, 0.5687, 0.3873], ["Al", 0.4192, 0.9333, 0.829], ["O", 0.4763, 0.3155, 0.6843], ["Al", 0.3627, 0.4655, 0.8097], ["Si", 0.8281, 0.7394, 0.482], ["Si", 0.9378, 0.3899, 0.3889], ["Si", 0.4219, 0.4136, 0.4107], ["O", 0.7041, 0.0672, 0.4434], ["O", 0.2618, 0.7965, 0.8521], ["O", 0.8218, 0.3502, 0.2716], ["Si", 0.7066, 0.4697, 0.7882], ["O", 0.759, 0.3529, 0.7906], ["Si", 0.6849, 0.9334, 0.7903], ["O", 0.4066, 0.1572, 0.602], ["O", 0.6956, 0.046, 0.5879], ["Si", 0.8648, 0.3222, 0.6565], ["O", 0.7563, 0.6306, 0.5286], ["O", 0.1737, 0.8098, 0.4227], ["Al", 0.057, 0.1447, 0.2443], ["Si", 0.5413, 0.7287, 0.8671], ["Si", 0.3302, 0.2768, 0.7154], ["Al", 0.9205, 0.1215, 0.3475], ["O", 0.6661, 0.5337, 0.6217], ["O", 0.7827, 0.3545, 0.3767], ["Si", 0.0273, 0.4356, 0.4999], ["Al", 0.151, 0.0129, 0.3011], ["O", 0.4751, 0.3023, 0.4044], ["O", 0.4266, 0.0956, 0.8565], ["Al", 0.4285, 0.6284, 0.6189], ["O", 0.1045, 0.8887, 0.2535], ["O", 0.021, 0.2761, 0.241], ["O", 0.9726, 0.1178, 0.4098], ["O", 0.4232, 0.9138, 0.5753], ["O", 0.1339, 0.8915, 0.7856], ["Al", 0.0029, 0.3885, 0.2795], ["Al", 0.2413, 0.6344, 0.8748], ["O", 0.5341, 0.8185, 0.6451], ["O", 0.9525, 0.8863, 0.501], ["O", 0.5104, 0.6223, 0.8217], ["O", 0.9731, 0.7809, 0.6744], ["O", 0.1693, 0.5102, 0.7269], ["O", 0.0472, 0.5884, 0.4888], ["O", 0.165, 0.2234, 0.4878], ["Si", 0.2786, 0.385, 0.5077], ["Al", 0.7614, 0.6093, 0.2448], ["O", 0.6027, 0.4737, 0.2271], ["O", 0.2358, 0.0593, 0.5329], ["Al", 0.6064, 0.5126, 0.6815], ["O", 0.1102, 0.5641, 0.2817], ["O", 0.7988, 0.5705, 0.3078], ["O", 0.1838, 0.4607, 0.5094], ["O", 0.4035, 0.6799, 0.9002], ["O", 0.2308, 0.5175, 0.823], ["O", 0.492, 0.597, 0.6801], ["O", 0.743, 0.0559, 0.3465], ["O", 0.9108, 0.3409, 0.5395], ["Si", 0.5482, 0.9665, 0.6154], ["O", 0.5286, 0.0517, 0.6605], ["Al", 0.8075, 0.7629, 0.844], ["O", 0.3167, 0.1558, 0.761], ["O", 0.9589, 0.3347, 0.4461], ["O", 0.0758, 0.5806, 0.8969], ["O", 0.9887, 0.3191, 0.3446], ["O", 0.3551, 0.4006, 0.7518], ["Al", 0.1526, 0.1851, 0.4229], ["O", 0.6886, 0.7608, 0.89], ["O", 0.283, 0.0377, 0.3466], ["Si", 0.6246, 0.0012, 0.391], ["O", 0.9773, 0.9979, 0.2044], ["O", 0.3327, 0.3718, 0.5621], ["O", 0.0329, 0.558, 0.3933], ["O", 0.4017, 0.976, 0.7692], ["O", 0.9898, 0.4831, 0.6568], ["O", 0.8874, 0.7013, 0.1969], ["O", 0.255, 0.5656, 0.6316], ["Al", 0.0468, 0.1602, 0.6449], ["O", 0.8329, 0.7903, 0.2695], ["Si", 0.6296, 0.7331, 0.4015], ["Si", 0.8257, 0.2608, 0.771], ["O", 0.0221, 0.0778, 0.3081], ["O", 0.5533, 0.2711, 0.3101], ["Al", 0.7265, 0.3873, 0.3201], ["O", 0.1852, 0.7282, 0.6837], ["Al", 0.0594, 0.0517, 0.5247], ["Al", 0.2871, 0.2011, 0.5765], ["Si", 0.1529, 0.5707, 0.6728], ["Al", 0.4064, 0.2262, 0.8201], ["O", 0.7358, 0.7635, 0.6951], ["Si", 0.1045, 0.4938, 0.7819], ["Si", 0.2653, 0.9819, 0.7506], ["O", 0.1013, 0.1285, 0.5879], ["O", 0.8357, 0.2559, 0.7119], ["O", 0.8972, 0.6759, 0.4415], ["Si", 0.1349, 0.8319, 0.6607], ["Si", 0.9603, 0.8525, 0.2258], ["O", 0.6981, 0.5101, 0.7322], ["Al", 0.8546, 0.1743, 0.5657], ["O", 0.5461, 0.6516, 0.5735], ["Si", 0.1685, 0.9304, 0.3903], ["O", 0.9861, 0.8093, 0.869], ["O", 0.0395, 0.8587, 0.3494], ["Si", 0.5914, 0.7674, 0.6937], ["O", 0.5564, 0.8291, 0.3962], ["O", 0.7954, 0.8867, 0.8049], ["O", 0.2036, 0.2371, 0.6789], ["O", 0.1609, 0.8607, 0.6035], ["O", 0.7609, 0.7904, 0.3649], ["O", 0.7383, 0.0988, 0.7901], ["Al", 0.0845, 0.7523, 0.827], ["Al", 0.3081, 0.979, 0.5709], ["O", 0.0556, 0.604, 0.794], ["Al", 0.5425, 0.2131, 0.646], ["Al", 0.8736, 0.1348, 0.4586], ["Si", 0.0369, 0.6611, 0.4375], ["Al", 0.8619, 0.747, 0.3312], ["O", 0.9848, 0.3323, 0.7929], ["Si", 0.8743, 0.8446, 0.6589], ["O", 0.8145, 0.8047, 0.6029], ["Si", 0.6929, 0.6509, 0.58], ["O", 0.1667, 0.0386, 0.4277], ["O", 0.5107, 0.0483, 0.3817], ["O", 0.9354, 0.0048, 0.673], ["Al", 0.469, 0.1742, 0.3628], ["O", 0.4077, 0.4496, 0.4696], ["O", 0.2318, 0.1711, 0.2586], ["O", 0.6988, 0.7476, 0.4566], ["O", 0.5566, 0.8812, 0.8366], ["O", 0.7242, 0.3094, 0.6349], ["O", 0.5531, 0.3828, 0.8147], ["H", 0.1067, 0.6399, 0.2657], ["H", 0.7604, 0.2582, 0.2582], ["H", 0.3013, 0.1813, 0.2347], ["H", 0.5513, 0.4028, 0.2522], ["H", 0.4395, 0.1135, 0.8921], ["H", 0.2107, 0.2479, 0.8585], ["H", 0.0067, 0.49, 0.9091], ["H", 0.9859, 0.7877, 0.904]]}, "structure_after_r2scan": {"lattice_angstrom": [[11.0, 0.0, 0.0], [-5.5, 9.526, 0.0], [0.0, 0.0, 26.896]], "sites_fractional": [["Mo", 0.2097, 0.6877, 0.0497], ["S", 0.8766, 0.3545, 0.9917], ["S", 0.8756, 0.3536, 0.1077], ["Mo", 0.376, 0.0206, 0.0499], ["S", 0.043, 0.69, 0.9924], ["S", 0.0437, 0.6871, 0.1081], ["Mo", 0.2097, 0.1877, 0.05], ["S", 0.8768, 0.8534, 0.9919], ["S", 0.875, 0.8549, 0.1072], ["Mo", 0.3766, 0.5204, 0.051], ["S", 0.0438, 0.1881, 0.9915], ["S", 0.0424, 0.1876, 0.1078], ["Mo", 0.5432, 0.8539, 0.0501], ["S", 0.2112, 0.5202, 0.9928], ["S", 0.2087, 0.5207, 0.1084], ["Mo", 0.5431, 0.3541, 0.0496], ["S", 0.2091, 0.0208, 0.992], ["S", 0.2102, 0.0215, 0.1085], ["Mo", 0.71, 0.6867, 0.0502], ["S", 0.3761, 0.3549, 0.992], ["S", 0.377, 0.3532, 0.1085], ["Mo", 0.8763, 0.0212, 0.0493], ["S", 0.5434, 0.6861, 0.9936], ["S", 0.5439, 0.6878, 0.1089], ["Mo", 0.7093, 0.187, 0.0493], ["S", 0.3768, 0.8546, 0.9918], ["S", 0.376, 0.8541, 0.108], ["Mo", 0.8765, 0.5213, 0.0498], ["S", 0.5416, 0.1867, 0.9912], ["S", 0.5435, 0.1875, 0.1076], ["Mo", 0.043, 0.8546, 0.0506], ["S", 0.7099, 0.5212, 0.9915], ["S", 0.7096, 0.5196, 0.1079], ["Mo", 0.043, 0.3541, 0.0499], ["S", 0.7086, 0.0195, 0.9913], ["S", 0.7103, 0.0216, 0.1078], ["O", 0.7978, 0.612, 0.819], ["O", 0.2295, 0.9744, 0.6935], ["O", 0.906, 0.0998, 0.5188], ["O", 0.9339, 0.2344, 0.6274], ["O", 0.2523, 0.327, 0.39], ["O", 0.5831, 0.8495, 0.743], ["O", 0.3044, 0.3012, 0.8483], ["O", 0.5129, 0.5613, 0.3872], ["Al", 0.4105, 0.9271, 0.8304], ["O", 0.4688, 0.3104, 0.6848], ["Al", 0.3571, 0.4629, 0.81], ["Si", 0.8192, 0.7331, 0.4826], ["Si", 0.929, 0.3851, 0.3889], ["Si", 0.4135, 0.4067, 0.4107], ["O", 0.6958, 0.0611, 0.4432], ["O", 0.2527, 0.7902, 0.8539], ["O", 0.8126, 0.3417, 0.2714], ["Si", 0.7024, 0.468, 0.7885], ["O", 0.7557, 0.3519, 0.7891], ["Si", 0.6789, 0.9314, 0.7914], ["O", 0.3994, 0.1534, 0.6022], ["O", 0.6897, 0.0435, 0.5891], ["Si", 0.8588, 0.317, 0.657], ["O", 0.7475, 0.624, 0.5292], ["O", 0.167, 0.8043, 0.4227], ["Al", 0.0528, 0.1426, 0.2449], ["Si", 0.5359, 0.7242, 0.8672], ["Si", 0.3239, 0.2711, 0.7165], ["Al", 0.9134, 0.1172, 0.3477], ["O", 0.6558, 0.5276, 0.6224], ["O", 0.7744, 0.3503, 0.3761], ["Si", 0.0184, 0.4301, 0.4998], ["Al", 0.1452, 0.0095, 0.3017], ["O", 0.4661, 0.2945, 0.4055], ["O", 0.422, 0.0917, 0.8567], ["Al", 0.4228, 0.6272, 0.6197], ["O", 0.1016, 0.8873, 0.2535], ["O", 0.0178, 0.2745, 0.2411], ["O", 0.9642, 0.114, 0.4101], ["O", 0.4158, 0.9093, 0.5768], ["O", 0.1284, 0.8884, 0.7861], ["Al", 0.9946, 0.3834, 0.2797], ["Al", 0.2342, 0.6277, 0.8757], ["O", 0.5284, 0.8164, 0.6461], ["O", 0.9415, 0.8799, 0.5024], ["O", 0.5058, 0.6196, 0.8212], ["O", 0.9675, 0.7788, 0.6761], ["O", 0.1656, 0.5078, 0.7274], ["O", 0.0404, 0.5842, 0.4893], ["O", 0.1574, 0.2175, 0.4879], ["Si", 0.2702, 0.3795, 0.5076], ["Al", 0.7613, 0.6073, 0.2429], ["O", 0.6037, 0.4734, 0.2234], ["O", 0.228, 0.0534, 0.5331], ["Al", 0.5968, 0.5081, 0.6822], ["O", 0.0959, 0.559, 0.2839], ["O", 0.7922, 0.5653, 0.3062], ["O", 0.1745, 0.4543, 0.5093], ["O", 0.3977, 0.6738, 0.9002], ["O", 0.2255, 0.5135, 0.8232], ["O", 0.4847, 0.5947, 0.6812], ["O", 0.7358, 0.0486, 0.3464], ["O", 0.9026, 0.3369, 0.54], ["Si", 0.5419, 0.964, 0.6165], ["O", 0.5218, 0.0495, 0.6614], ["Al", 0.8031, 0.7607, 0.8443], ["O", 0.315, 0.1524, 0.7622], ["O", 0.9489, 0.3295, 0.4464], ["O", 0.0686, 0.5633, 0.8986], ["O", 0.9803, 0.3137, 0.3448], ["O", 0.3515, 0.3963, 0.7526], ["Al", 0.1436, 0.1786, 0.4229], ["O", 0.6832, 0.7562, 0.89], ["O", 0.275, 0.0336, 0.3478], ["Si", 0.6169, 0.9944, 0.3906], ["O", 0.9748, 0.9972, 0.2043], ["O", 0.3249, 0.367, 0.562], ["O", 0.0248, 0.5527, 0.3939], ["O", 0.3943, 0.9672, 0.7702], ["O", 0.9833, 0.478, 0.6584], ["O", 0.888, 0.702, 0.1955], ["O", 0.2489, 0.5637, 0.6319], ["Al", 0.0407, 0.1559, 0.6453], ["O", 0.8292, 0.7865, 0.2684], ["Si", 0.6215, 0.7257, 0.4011], ["Si", 0.8202, 0.2571, 0.7709], ["O", 0.0143, 0.0726, 0.3083], ["O", 0.5445, 0.2666, 0.3103], ["Al", 0.7182, 0.3819, 0.3192], ["O", 0.1782, 0.7248, 0.6846], ["Al", 0.0509, 0.0456, 0.5249], ["Al", 0.2801, 0.1964, 0.5759], ["Si", 0.1469, 0.5676, 0.6735], ["Al", 0.4034, 0.2252, 0.8215], ["O", 0.729, 0.7599, 0.6962], ["Si", 0.0996, 0.4905, 0.7823], ["Si", 0.261, 0.9782, 0.7515], ["O", 0.0946, 0.1237, 0.5883], ["O", 0.8288, 0.2469, 0.7119], ["O", 0.8903, 0.6711, 0.4423], ["Si", 0.1287, 0.8292, 0.6618], ["Si", 0.9583, 0.8516, 0.2254], ["O", 0.6888, 0.507, 0.7327], ["Al", 0.8481, 0.1705, 0.5659], ["O", 0.5394, 0.6487, 0.5743], ["Si", 0.159, 0.924, 0.3904], ["O", 0.9809, 0.807, 0.8691], ["O", 0.0319, 0.8526, 0.3489], ["Si", 0.5855, 0.7649, 0.6947], ["O", 0.5492, 0.8225, 0.3961], ["O", 0.7899, 0.8852, 0.8057], ["O", 0.1946, 0.2296, 0.6811], ["O", 0.1538, 0.8579, 0.6045], ["O", 0.7522, 0.7813, 0.3643], ["O", 0.7311, 0.0967, 0.7917], ["Al", 0.0774, 0.7489, 0.8271], ["Al", 0.3013, 0.9749, 0.5716], ["O", 0.0511, 0.6008, 0.7948], ["Al", 0.5364, 0.2108, 0.646], ["Al", 0.865, 0.1298, 0.4587], ["Si", 0.0297, 0.6561, 0.4379], ["Al", 0.8545, 0.7411, 0.3302], ["O", 0.9794, 0.3288, 0.7926], ["Si", 0.867, 0.84, 0.6598], ["O", 0.8072, 0.798, 0.6039], ["Si", 0.6849, 0.6454, 0.5806], ["O", 0.1509, 0.0286, 0.4281], ["O", 0.5037, 0.0426, 0.3811], ["O", 0.9262, 0.0007, 0.6727], ["Al", 0.4621, 0.1692, 0.3632], ["O", 0.3988, 0.4442, 0.4694], ["O", 0.2266, 0.1688, 0.2601], ["O", 0.6901, 0.7397, 0.4563], ["O", 0.55, 0.8768, 0.8375], ["O", 0.7185, 0.3061, 0.6357], ["O", 0.5515, 0.3804, 0.8165], ["H", 0.1018, 0.6355, 0.2652], ["H", 0.7515, 0.2501, 0.2574], ["H", 0.3009, 0.1838, 0.2378], ["H", 0.5463, 0.405, 0.2482], ["H", 0.4414, 0.1122, 0.8919], ["H", 0.2146, 0.2531, 0.8646], ["H", 0.0003, 0.4715, 0.9098], ["H", 0.9915, 0.806, 0.9048]]}, "definitions": "The barrier for holes is the channel's valence edge less the insulator's, and that for electrons is the insulator's conduction edge less the channel's. By our own rule, the glass's valence edge passes over one filled level for every 20 anions, which in oxides usually puts it 0.2 to 0.7 eV under the highest, and with nitrogen can put it further. Its conduction edge passes over up to as many empty levels that are spread over fewer than ten atoms.", "run_times": ["r²SCAN and HSE06 on the channel in our DFT code, 2 runs (3 to 12 atoms): 8 to 30 s each on 16 vCPUs (AMD EPYC, Intel Xeon).", "melt, quench and vibrations of the glass with PET-MAD, 6 runs (121 atoms): 1,973 to 2,787 s each on 4 vCPUs (AMD EPYC).", "r²SCAN relaxation of the glass in our DFT code, 6 runs (121 atoms): 88 to 274 s each on 16 vCPUs (AMD EPYC).", "levels of the glass in our DFT code, once with HSE06 and twice with dielectric-dependent PBE0, 6 runs (121 atoms): 221 to 248 s each on 16 vCPUs (AMD EPYC).", "melt and quench of the film with PET-MAD, 16 runs (144 atoms): 880 to 1,830 s each on 4 vCPUs (AMD EPYC, Intel Xeon).", "relaxation of the sheet on the film with PET-MAD and D3, 16 runs (180 atoms): 346 to 1,349 s each on 4 vCPUs (AMD EPYC, Intel Xeon).", "r²SCAN+rVV10 relaxation of the stack in our DFT code, 16 runs (180 atoms): 44 to 125 s each on 16 vCPUs (AMD EPYC, Intel Xeon)."]}